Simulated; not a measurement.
{"formula": "CsAlSi3O8", "space_group": "P-1", "property": "spin–orbit splittings at the band edges", "method": {"name": "r²SCAN with spin–orbit coupling", "program": "dft", "known_error": "In our tests on 11 semiconductors with no atom heavier than tellurium, r²SCAN's split-off energies were typically 5% under the measured ones (in Carrier and Wei, arXiv:cond-mat/0403409), while its gaps are usually too narrow, and its spin splittings have had only one test against measurement (Sakano et al., arXiv:1205.3005)."}, "notes": ["The bands, and so the gap, were made self-consistent with spin–orbit coupling, with no atom moved.", "The crystal has an inversion, which with time reversal keeps every level twofold, so no band's spins are split.", "Coordinates of k are in the reciprocal axes of the conventional cell.", "The remaining notes are on the crystal's structure and ground state.", "The gap in r²SCAN is typically 20 to 30% too narrow, by our tests."], "values": {"r²SCAN_gap_without_the_coupling_eV": 5.74, "r²SCAN_gap_with_the_coupling_eV": 5.74, "valence_top_at": "near k = (−0.54, 0.33, 0.33)", "conduction_bottom_at": "Γ", "valence_spin_splitting_meV": 0, "valence_spin_splitting_coefficient_α_eV_Å": 0, "conduction_spin_splitting_meV": 0, "conduction_spin_splitting_coefficient_α_eV_Å": 0}, "structure": {"cell": {"a": 7.319, "b": 7.81, "c": 8.038, "alpha": 109.15, "beta": 105.25, "gamma": 104.8}, "sites": [["Cs", "2i", 0.1609, 0.3053, 0.3015], ["Al", "2i", 0.2161, 0.8125, 0.2078], ["Si", "2i", 0.2319, 0.206, 0.8218], ["Si", "2i", 0.3385, 0.6126, 0.8609], ["Si", "2i", 0.3485, 0.8545, 0.6182], ["O", "2i", 0.0182, 0.1578, 0.8471], ["O", "2i", 0.2186, 0.6512, -0.0006], ["O", "2i", 0.236, 0.0093, 0.6734], ["O", "2i", 0.2598, 0.7368, 0.3909], ["O", "2i", 0.2767, 0.3767, 0.7452], ["O", "2i", 0.2764, 0.6897, 0.6975], ["O", "2i", 0.4085, 0.0396, 0.2859], ["O", "2i", 0.4142, 0.2855, 0.0288]], "relaxed_in": "r²SCAN", "starting_structure": "a guess, made by putting other elements into another crystal's structure, and relaxing or resizing it with learned potentials"}, "ground_state": {"method": "r²SCAN", "program": "dft", "energy_above_hull_meV_per_atom": 1, "magnetic_order": "none"}, "notes_on_the_results": {"notes": ["Without the coupling, neither edge is a threefold level that lies clear of the other bands, so no split-off energy is given."]}, "run_times": {"this_property": ["r²SCAN+SOC single point with band energies (26 atoms, 36 k-points, with a search for the band edges over many further k-points): 25 s on 16 vCPUs (AMD EPYC)."]}}